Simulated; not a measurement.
{"formula": "Ir2ZrSn", "space_group": "P6_3/mmc", "property": "electric field gradients and quadrupole couplings", "method": {"name": "r²SCAN", "program": "dft", "known_error": "These runs use's own PAW data, which differ from the ground state's."}, "notes": ["The gradients are for atoms at rest. Vzz is the tensor's principal value of largest size. A coupling is the size of eQVzz/h, for the isotope's tabulated quadrupole moment Q (Stone, IAEA, INDC(NDS)-0833, 2021).", "Spin–orbit coupling is left out, which can move the gradients at and beside Ir and Sn. In our tests it moved some heavy elements' by next to nothing, and Bi's in Bi₂Se₃ by over half."], "caution": "Some of these results are doubtful; see the notes after them.", "structure": {"cell": {"a": 4.391, "c": 8.732}, "sites": [["Zr", "2c", "1/3", "2/3", 0.25], ["Ir", "4f", "1/3", "2/3", 0.5971], ["Sn", "2a", 0, 0, 0]], "relaxed_in": "r²SCAN", "starting_structure": "a guess, made by putting other elements into a known structure and scaling its cell"}, "values": {"sites": {"Zr": {"Vzz_1e21_V_per_m2": -2.4, "asymmetry": 0.0, "isotope": "91Zr", "quadrupole_coupling_size_MHz": 10.2, "highest_NQR_line_MHz": 3.06}, "Ir": {"Vzz_1e21_V_per_m2": -22.6, "asymmetry": 0.0, "Vzz_axis": "along c (towards a neighbouring Ir)", "isotope": "191Ir", "quadrupole_coupling_size_MHz": 446, "highest_NQR_line_MHz": 223}, "Sn": {"Vzz_1e21_V_per_m2": 14.8, "asymmetry": 0.0}}}, "ground_state": {"method": "r²SCAN", "program": "dft", "energy_above_hull_meV_per_atom": 86, "magnetic_order": "none"}, "notes_on_the_results": {"notes": ["By Löwdin's projections in the DFT code, Ir's d orbitals hold 8.12 electrons, and dxy + dx²−y² − (dxz + dyz)/2 − dz² is −0.04, with z along the axis of Vzz. These counts move charge from anions to cations, so they compare only between sites with like neighbours, and to about 0.03 electron. A positive imbalance makes Vzz more positive, but uneven p orbitals, which aren't counted, often outweigh it.", "The gradient at Ir is less sure than the known error says.", "At Zr and Sn, a coarser mesh of k-points may change the gradient by up to a quarter, or by 0.04 × 10²¹ V/m² where it is small."]}, "run_times": {"this_property": ["r²SCAN single point with electric field gradients (8 atoms, 3,610 k-points): 48 s on 4 vCPUs (Intel Xeon).", "r²SCAN single point with electric field gradients on a coarser k-mesh as a check (8 atoms, 1,800 k-points): 61 s on 4 vCPUs (Intel Xeon).", "r²SCAN single point (8 atoms, 726 k-points): 18 s on 4 vCPUs (AMD EPYC).", "Together these used 8.5 vCPU-minutes."]}}